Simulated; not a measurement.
{"formula": "BaMnVF7", "space_group": "C2/c", "property": "band gap", "method": {"name": "HSE06, without phonons or spin–orbit coupling", "program": "dft", "known_error": "In our tests on 44 magnetic insulators of 3d metals, HSE06 missed the measured gap, mostly an edge of absorption, by 0.7 eV on average, and was usually too wide."}, "notes": ["Excitations within a partly filled d shell can absorb light far below this gap.", "Coordinates of k are in the reciprocal axes of the conventional cell.", "The remaining notes are on the crystal's structure and ground state.", "r²SCAN+U can choose the wrong magnetic order, or give one to a crystal that really has none."], "caution": "The crystal's structure or ground state is in some doubt; see the notes after the results.", "values": {"band_gap_eV": 3.38, "gap_type": "direct", "valence_top_at": "zone-boundary point k = (0.5, 0.5, 0)", "conduction_bottom_at": "zone-boundary point k = (0.5, 0.5, 0)", "least_direct_gap_eV": 3.38, "sizes_of_the_largest_moments_within_atomic_spheres_μB": {"Mn": 4.18, "V": 1.59}}, "structure": {"cell": {"a": 13.276, "b": 5.17, "c": 15.543, "beta": 89.9}, "sites": [["Ba", "8f", 0.1992, 0.4392, 0.3711], ["Mn", "8f", 0.0998, 0.4602, 0.125], ["V", "4a", 0, 0, 0], ["V", "4e", 0, 0.9346, 0.25], ["F", "8f", 0.0252, 0.3242, 0.8387], ["F", "8f", 0.0242, 0.1409, 0.3806], ["F", "8f", 0.0829, 0.3042, -0.0029], ["F", "8f", 0.1068, 0.202, 0.2331], ["F", "8f", 0.1184, 0.1892, 0.536], ["F", "8f", 0.1449, 0.2607, 0.7205], ["F", "8f", 0.2496, 0.0738, 0.8957]], "relaxed_in": "r²SCAN+U (U = 1.7 eV on Mn and 1 eV on V)", "starting_structure": "a calculated one from the Materials Project"}, "ground_state": {"method": "r²SCAN+U", "program": "dft", "energy_above_hull_meV_per_atom": 50, "band_gap_eV": 1.78, "magnetic_order": "ferromagnetic", "kind_of_order_is_decided_in_this_method": false}, "notes_on_the_results": {"notes": ["Both edges belong to the majority spin.", "The conduction bands are as low at Γ, to within 0.01 eV.", "The remaining notes are on the crystal's structure and ground state.", "Another structure of this formula, one built by analogy with a form of BaMnFeF₇, in space group P2_1/c, lies 48 meV per atom below the crystal.", "The magnetic order is undecided, since the lowest states are too close to rank with confidence."]}, "run_times": {"this_property": ["HSE06 single point with band energies (40 atoms, 12 k-points, bands at 3 k-points, spin-polarised): 51 s on 32 vCPUs (AMD EPYC)."]}}